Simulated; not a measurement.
{"formula": "C", "space_group": "Fd-3m", "property": "a dopant's or impurity's charge states, levels and formation energy", "of": {"defect": "interstitial N"}, "series": ["Guests between the atoms in C (Fd-3m)", "N between the atoms in different crystals"], "results": {"r²SCAN": {"method": {"name": "r²SCAN supercell at one k-point, searched from several starting structures in PBEsol, corrected for its size, and set against HSE06's band edges, with the energies of the states that are stable or nearly so from a larger supercell of 280 atoms", "program": "VASP 6.6.1 for the supercells and the alignment of the band edges, and our DFT code for the host's permittivities, gap in HSE06 and competing phases, with our own scripts for the search, the relaxations and the size correction", "known_error": "As it's run here, against 10 measured levels of interstitials (all in Si or Ge), this method was 0.08 eV off on average, or 7% of the gap (18% at worst), where guessing mid-gap is 27% off. Any that it didn't find in the gap (2) count as at its edge. That passed our mark. The tests of the method as it's run here weren't blind: the calculation, and our rules for which values count, were refined after results on those cases had been seen, though nothing was fitted to them. Formation energies were checked only for 8 interstitial 3d metals in Si, and were 0.43 eV (16%) from measured ones on average, and mostly too low.", "formation_energies": "They are VASP's, all raised by 0.07 eV, which is our DFT code's difference from it on single points at a charge of 0, each with its own elements. That is because VASP's PAW files here are lighter."}, "values": {"host_band_gap_in_HSE06_eV": 5.3, "stable_charges": [1, 0, -1], "transition_levels": [{"charges": "+1/0", "above_valence_band_eV": 0.77, "below_conduction_band_eV": 4.53}, {"charges": "0/-1", "above_valence_band_eV": 4.04, "below_conduction_band_eV": 1.26}], "formation_energy_with_fermi_level_at_valence_band_top_eV": {"+1": 10.17, "0": 10.93, "-1": 14.98}, "formation_energy_with_fermi_level_in_mid_gap_eV": 10.93, "growth_for_these_energies": {"favours_the_defect": "most", "chemical_potentials_from_elements_at_0_K_eV": {"N": -1.03}, "in_equilibrium_with": ["N₂ gas at 1000 K and 1 bar"]}, "unpaired_electrons": {"+1": 0, "0": 1, "-1": 0}, "capture_of_a_carrier": {"charge_before": -1, "captures": "hole", "zero_phonon_line_eV": 4.04, "relaxation_energy_eV": 0.05, "mean_phonon_energy_meV": null, "huang_rhys_factor": null, "classical_barrier_to_nonradiative_capture_eV": null, "emission_peak_if_radiative_eV": 3.99, "emission_width_at_300_K_eV": 0.12}}, "bader_charges": {"method": "Bader's partition of r²SCAN's density in our DFT code, on VASP's structures and spins, in units of e. They are usually much smaller than formal charges.", "by_the_cell's_charge": {"+1": {"guest": -1.58, "nearest_neighbours": [{"element": "C", "count": 3, "mean_charge": 0.49, "in_the_perfect_crystal": 0.0}]}, "0": {"guest": -1.57, "nearest_neighbours": [{"element": "C", "count": 3, "mean_charge": 0.48, "in_the_perfect_crystal": 0.0}]}, "−1": {"guest": -1.51, "nearest_neighbours": [{"element": "C", "count": 3, "mean_charge": 0.44, "in_the_perfect_crystal": 0.0}]}}}, "second_code": {"method": "Our DFT code repeated the stable states in r²SCAN as single points on VASP's structures and spins, with its own PAW files and its own energies of the elements. It then searched each for a lower electronic state, with the spin free and the atoms held. The structures, the band edges, any change in a larger supercell and any hydrogen-like estimate are taken from the first calculation, so those aren't checked.", "levels_above_valence_band": {"(+1/0)": {"VASP_eV": 0.77, "dft_eV": 0.82, "difference_as_percent_of_the_gap": 1.0}, "(0/−1)": {"VASP_eV": 4.04, "dft_eV": 4.03, "difference_as_percent_of_the_gap": -0.3}}, "formation_energy_from_the_elements_in_mid_gap": {"VASP_eV": 9.84, "dft_eV": 9.9, "difference_as_percent": 0.7}, "search_by_charge": {"+1": "It found no state more than 0.05 eV lower.", "0": "It found no state more than 0.05 eV lower.", "−1": "It found no state more than 0.05 eV lower."}}, "g0w0": {"method": "Our DFT code ran G₀W₀ from r²SCAN, without spin–orbit coupling, on the host's own cell, with a k-mesh of 6×6×6, and on the defect's closed shells, with the supercell's 128 sites and one k-point. A closed shell's quasiparticle gives the level with the atoms held, and our own code corrects that for the cell's size, taking its charge as a point. VASP's energy of the relaxation that follows is added where an electron leaves, and subtracted where one arrives. A level that takes several electrons at once is the mean of its steps. These levels weren't converged in the cell's size or checked against measurements, and a d or f level can depend strongly on the functional from which G₀W₀ starts.", "host's_gap_eV": 5.78, "levels": {"(+1/0)": {"r²SCAN's_level_as_percent_of_HSE06's_gap": 14, "G₀W₀'s_level_above_its_valence_band_eV": 0.99, "as_percent_of_its_gap": 17, "steps": [{"from_charge": 1, "to_charge": 0, "G₀W₀'s_level_with_the_atoms_held_eV": 1.31, "r²SCAN's_relaxation_energy_eV": 0.19, "change_in_a_larger_supercell_eV": -0.13}]}, "(0/−1)": {"r²SCAN's_level_as_percent_of_HSE06's_gap": 76, "G₀W₀'s_level_above_its_valence_band_eV": 4.35, "as_percent_of_its_gap": 75, "steps": [{"from_charge": -1, "to_charge": 0, "G₀W₀'s_level_with_the_atoms_held_eV": 4.45, "r²SCAN's_relaxation_energy_eV": 0.05, "change_in_a_larger_supercell_eV": -0.15}]}}}}, "HSE06": {"method": {"name": "HSE06 supercell at one k-point, with the atoms relaxed from where r²SCAN left them after a search in PBEsol, and corrected for its size, with r²SCAN's changes of energy in a larger supercell of 280 atoms", "program": "Our DFT code, after the semilocal runs in VASP 6.6.1, with our own scripts for the search, the relaxations and the size correction", "known_error": "As it's run here, against 9 measured levels of interstitials (all in Si or Ge), this method was 0.13 eV off on average, or 12% of the gap (28% at worst), where guessing mid-gap is 26% off. Any that it didn't find in the gap (2) count as at its edge. That missed our pass mark, since it lacked over a fifth of the levels. It gave no value for 1 more. The tests of the method as it's run here weren't blind: the calculation, and our rules for which values count, were refined after results on those cases had been seen, though nothing was fitted to them."}, "values": {"host_band_gap_eV": 5.3, "stable_charges": [1, 0, -1], "transition_levels": [{"charges": "+1/0", "above_valence_band_eV": 0.71, "below_conduction_band_eV": 4.59}, {"charges": "0/-1", "above_valence_band_eV": 3.95, "below_conduction_band_eV": 1.35}], "capture_of_a_carrier": {"charge_before": -1, "captures": "hole", "zero_phonon_line_eV": 3.95, "relaxation_energy_eV": 0.04, "mean_phonon_energy_meV": null, "huang_rhys_factor": null, "classical_barrier_to_nonradiative_capture_eV": null, "emission_peak_if_radiative_eV": 3.91, "emission_width_at_300_K_eV": 0.11}}, "second_code": {"method": "For a random sample, VASP repeated this study in HSE06 with its own PAW files, from the same structures of r²SCAN's, which it relaxed. It shares the host's gap, the step from the supercell's k-point to the valence-band top, the permittivity and r²SCAN's changes in a larger supercell. It tried only the spins that r²SCAN had, and made no search for a lower state.", "levels_above_valence_band": {"(+1/0)": {"dft_eV": 0.71, "VASP_eV": 0.7, "difference_as_percent_of_the_gap": -0.1}, "(0/−1)": {"dft_eV": 3.95, "VASP_eV": 3.95, "difference_as_percent_of_the_gap": 0.0}}, "formation_energy_from_the_elements_in_mid_gap": {"dft_eV": 9.79, "VASP_eV": 9.73, "difference_as_percent": -0.6}}}, "DD-RSH-CAM": {"method": {"name": "DD-RSH-CAM supercell at one k-point, with the atoms relaxed from where r²SCAN left them after a search in PBEsol, and corrected for its size, with r²SCAN's changes of energy in a larger supercell of 280 atoms", "program": "Our DFT code, after the semilocal runs in VASP 6.6.1, with our own scripts for the search, the relaxations and the size correction", "known_error": "As it's run here, against 9 measured levels of interstitials (all in Si or Ge), this method was 0.23 eV off on average, or 20% of the gap (54% at worst), and mostly too high, where guessing mid-gap is 26% off. Any that it didn't find in the gap (2) count as at its edge. That missed our pass mark, since it lacked over a fifth of the levels. It gave no value for 1 more. The tests of the method as it's run here weren't blind: the calculation, and our rules for which values count, were refined after results on those cases had been seen, though nothing was fitted to them."}, "values": {"host_band_gap_eV": 5.56, "stable_charges": [1, 0, -1], "transition_levels": [{"charges": "+1/0", "above_valence_band_eV": 0.9, "below_conduction_band_eV": 4.66}, {"charges": "0/-1", "above_valence_band_eV": 4.13, "below_conduction_band_eV": 1.43}], "capture_of_a_carrier": {"charge_before": -1, "captures": "hole", "zero_phonon_line_eV": 4.13, "relaxation_energy_eV": 0.04, "mean_phonon_energy_meV": null, "huang_rhys_factor": null, "classical_barrier_to_nonradiative_capture_eV": null, "emission_peak_if_radiative_eV": 4.09, "emission_width_at_300_K_eV": 0.11}}, "second_code": {"method": "For a random sample, VASP repeated this study in DD-RSH-CAM with its own PAW files, from the same structures of r²SCAN's, which it relaxed. It shares the host's gap, the step from the supercell's k-point to the valence-band top, the permittivity and r²SCAN's changes in a larger supercell. It tried only the spins that r²SCAN had, and made no search for a lower state.", "levels_above_valence_band": {"(+1/0)": {"dft_eV": 0.9, "VASP_eV": 0.86, "difference_as_percent_of_the_gap": -0.8}, "(0/−1)": {"dft_eV": 4.13, "VASP_eV": 4.15, "difference_as_percent_of_the_gap": 0.4}}}}}, "agreement": "The functionals r²SCAN, HSE06 and DD-RSH-CAM agree that this defect can turn positive (a donor level) or negative (an acceptor level), and that it is stable at a charge of +1, 0 and −1. A level counts here however deep it is, and needn't dope the crystal. Of the levels that can be compared, (+1/0) differs most: r²SCAN, HSE06 and DD-RSH-CAM put it 15%, 13% and 16% of the way up their gaps, and differ by 3% of the gap. These results aren't independent: the hybrids start from r²SCAN's structures and spins, or from each other's, and try no other charge, and r²SCAN takes HSE06's band edges.", "formation_energy_from_the_elements_in_mid_gap": {"about": "The guest comes from its element at 0 K, and any atom that it replaces returns to its own, so no compound limits their chemical potentials. The Fermi level is in the middle of HSE06's gap, and each method has its own lowest charge there. The elements have r²SCAN's structures and magnetic orders in each method, but for weak moments and moves worth under 0.05 eV, and any change that r²SCAN found in a larger supercell is added in each. Unless it's noted otherwise, the r²SCAN and rev-vdW-DF2 values are VASP's, shifted by our DFT code's difference from it on single points in r²SCAN. The HSE06 value comes from the same code and supercells as its levels, with no dispersion forces. The rev-vdW-DF2 value comes from single points in VASP on r²SCAN's structures and spins, at each charge within 0.5 eV of the lowest in r²SCAN. HSE06's and rev-vdW-DF2's formation energies haven't been checked against measurements.", "r²SCAN": {"program": "VASP, shifted towards our DFT code", "charge": 0, "energy_eV": 9.9}, "HSE06": {"program": "our DFT code", "charge": 0, "energy_eV": 9.79, "by_charge_with_fermi_level_at_valence_band_top_eV": {"+1": 9.08, "0": 9.79, "−1": 13.74}}, "rev-vdW-DF2": {"program": "VASP, shifted towards our DFT code", "charge": 0, "energy_eV": 9.77}, "agreement": {"on_the_sign": "they agree", "spread_eV": 0.13, "spread_as_percent_of_the_mean_size": 1}}, "explaining_quantities": {"about": "These are for the first supercell, and the charges that came out stable, except those whose energy is only an estimate. Each functional relaxes from the last one's structure, and stops once it's predicted to gain under 8 meV more (16 in r²SCAN, after its first step), so distances may be a few hundredths of an Å off its own minimum, or still the last one's. One k-point can split bonds that should be equal, by as much as 6% for a soft centre in a narrow gap, and so a splitting of that size doesn't show a real distortion. A guest's move off its site may be false too. Orbitals are Kohn–Sham ones at the supercell's one k-point, which misses the band edges, and count from that functional's own valence-band top with no correction for the cell's charge, so they aren't transition levels. The nearest atoms needn't all be bonded.", "host_band_edges_on_r²SCAN's_structure_with_the_mean_potentials_aligned": {"r²SCAN": {"valence_band_top_eV": 0.0, "conduction_band_bottom_eV": 4.33}, "HSE06": {"valence_band_top_eV": -0.6, "conduction_band_bottom_eV": 4.7}}, "host_static_permittivity_in_r²SCAN_principal_values": [5.8, 5.8, 5.8], "r²SCAN": {"moments_and_shares": "within VASP's atomic spheres", "by_charge": {"+1": {"nearest_atoms_Å": {"C": [1.26, 1.39, 1.39, 2.18]}, "largest_move_of_a_host_atom_Å": 0.6, "the_cell's_moment_μB": 0, "highest_filled_orbital": {"eV": -0.35, "percent_on_the_guest": 35}, "lowest_empty_orbital": {"eV": 0.83, "percent_on_the_guest": 4}}, "0": {"no_atom_moved_in_this_functional": true, "nearest_atoms_Å": {"C": [1.27, 1.38, 1.38, 2.2]}, "largest_move_of_a_host_atom_Å": 0.62, "the_cell's_moment_μB": 1, "moment_on_the_guest_μB": -0.01, "highest_filled_orbital": {"eV": 0.85, "percent_on_the_guest": 2}, "lowest_empty_orbital": {"eV": 3.47, "percent_on_the_guest": 1}}, "-1": {"nearest_atoms_Å": {"C": [1.27, 1.37, 1.37, 2.19]}, "largest_move_of_a_host_atom_Å": 0.62, "the_cell's_moment_μB": 0, "highest_filled_orbital": {"eV": 3.27, "percent_on_the_guest": 1}, "lowest_empty_orbital": {"eV": 5.1, "percent_on_the_guest": 1}}}}, "HSE06": {"moments_and_shares": "Hirshfeld's and Voronoi's, in our DFT code", "by_charge": {"+1": {"nearest_atoms_Å": {"C": [1.25, 1.39, 1.39, 2.18]}, "largest_move_of_a_host_atom_Å": 0.6, "the_cell's_moment_μB": 0, "highest_filled_orbital": {"eV": -0.44, "percent_on_the_guest": 9}, "lowest_empty_orbital": {"eV": 1.63, "percent_on_the_guest": 6}}, "0": {"nearest_atoms_Å": {"C": [1.27, 1.38, 1.38, 2.19]}, "largest_move_of_a_host_atom_Å": 0.61, "the_cell's_moment_μB": 1, "moment_on_the_guest_μB": 0.06, "highest_filled_orbital": {"eV": 0.91, "percent_on_the_guest": 3}, "lowest_empty_orbital": {"eV": 4.2, "percent_on_the_guest": 3}}, "-1": {"nearest_atoms_Å": {"C": [1.27, 1.37, 1.37, 2.2]}, "largest_move_of_a_host_atom_Å": 0.62, "the_cell's_moment_μB": 0, "highest_filled_orbital": {"eV": 3.48, "percent_on_the_guest": 3}, "lowest_empty_orbital": {"eV": 6.1, "percent_on_the_guest": 0}}}}, "DD-RSH-CAM": {"moments_and_shares": "Hirshfeld's and Voronoi's, in our DFT code", "by_charge": {"+1": {"nearest_atoms_Å": {"C": [1.25, 1.39, 1.39, 2.18]}, "largest_move_of_a_host_atom_Å": 0.59, "the_cell's_moment_μB": 0, "highest_filled_orbital": {"eV": -0.47, "percent_on_the_guest": 6}, "lowest_empty_orbital": {"eV": 2.02, "percent_on_the_guest": 5}}, "0": {"nearest_atoms_Å": {"C": [1.26, 1.37, 1.37, 2.19]}, "largest_move_of_a_host_atom_Å": 0.61, "the_cell's_moment_μB": 1, "moment_on_the_guest_μB": 0.06, "highest_filled_orbital": {"eV": 0.87, "percent_on_the_guest": 3}, "lowest_empty_orbital": {"eV": 4.58, "percent_on_the_guest": 3}}, "-1": {"nearest_atoms_Å": {"C": [1.27, 1.37, 1.37, 2.19]}, "largest_move_of_a_host_atom_Å": 0.62, "the_cell's_moment_μB": 0, "highest_filled_orbital": {"eV": 3.43, "percent_on_the_guest": 3}, "lowest_empty_orbital": {"eV": 6.39, "percent_on_the_guest": 0}}}}}, "structure": {"host": {"relaxed_in": "r²SCAN", "relaxed_by": "our DFT code", "origin_choice": 2, "cell": {"a": 3.56}, "sites": [["C", "8a", 0.125, 0.125, 0.125]], "starting_structure": "a measured one from the Crystallography Open Database"}, "defect_in_r²SCAN": {"supercell_vectors_Å": [[7.119, -7.119, 0.0], [7.119, 0.0, 7.119], [0.0, -7.119, 7.119]], "the_16_nearest_atoms_from_the_guest_by_charge_Å": {"+1": [["C", 1.26, 0.0, 0.0], ["C", -0.45, 0.95, 0.91], ["C", -0.45, -0.95, -0.91], ["C", -1.21, 0.01, 1.82], ["C", 1.74, 0.96, -0.9], ["C", 1.74, -0.96, 0.9], ["C", -1.21, -0.01, -1.82], ["C", -1.22, -1.84, 0.0], ["C", -1.22, 1.84, 0.0], ["C", -2.07, 0.9, -0.9], ["C", -2.07, -0.9, 0.9], ["C", 0.65, -1.76, -1.74], ["C", 0.65, 1.76, 1.74], ["C", 0.67, -1.76, 1.74], ["C", 0.67, 1.76, -1.74], ["C", -0.23, -0.87, 2.64]], "0": [["C", 1.27, 0.0, 0.0], ["C", -0.47, 0.92, 0.92], ["C", -0.46, -0.92, -0.92], ["C", -1.22, -0.01, -1.82], ["C", -1.22, -1.82, -0.01], ["C", -1.22, 0.01, 1.83], ["C", -1.22, 1.83, 0.01], ["C", 1.76, 0.94, -0.94], ["C", 1.76, -0.94, 0.94], ["C", -2.08, 0.9, -0.9], ["C", -2.08, -0.9, 0.9], ["C", 0.63, -1.74, -1.74], ["C", 0.63, 1.74, 1.74], ["C", 0.68, -1.74, 1.74], ["C", 0.68, 1.75, -1.74], ["C", -0.24, 0.87, -2.65]], "-1": [["C", 0.0, 1.27, 0.0], ["C", -0.91, -0.48, 0.91], ["C", 0.91, -0.48, -0.91], ["C", 0.93, 1.76, 0.92], ["C", -0.01, -1.23, 1.82], ["C", -0.92, 1.76, -0.93], ["C", -1.82, -1.23, 0.01], ["C", 1.82, -1.23, -0.01], ["C", 0.01, -1.23, -1.82], ["C", 0.9, -2.09, 0.9], ["C", -0.91, -2.09, -0.91], ["C", -1.72, 0.63, 1.72], ["C", 1.72, 0.63, -1.72], ["C", 1.74, 0.69, 1.74], ["C", -1.74, 0.69, -1.74], ["C", 0.87, -0.24, 2.64]]}}}, "notes": {"on all the methods": ["Charges from +3 to −3 were calculated, in a supercell of 128 atoms whose images lie 10.1 Å apart. There, at one mean-value k-point, away from Γ, VASP relaxed 98 defect structures with PBEsol, and then, with r²SCAN, the best at each charge that the defect held. A relaxation stops, often at its first step in the second functional, once it is predicted to gain under 4 meV more in the first or 8 meV in the second (16 after its first step), and that gain is counted. One that runs out of steps may have up to 50 meV left. The size correction (after Kumagai and Oba) uses a static permittivity of 5.8. Of the structures in PBEsol, 72 began from random places, at charges of +1, 0 and −1. An earlier best structure at each such charge was also relaxed further in PBEsol, towards a tolerance of 0.2 meV. Where PBEsol left other forms near the best there, the lowest few were relaxed in r²SCAN too. Last, one in PBEsol began from the best structure of a nearby charge. That stage, with its finds carried to nearby charges, lowered the first supercell's own state by 0.07 eV at −1.", "Only its likeliest places and some random ones were calculated, so a lower one may have been missed.", "A guest that takes a host atom's site, and leaves that atom between the others, can count as this defect too, but the search often misses such forms. The values aren't compared with those of the two as separate defects, which may cost less.", "Only the nearest neighbours are listed, so longer bonds may be left out.", "Every value leaves out spin–orbit coupling, which in r²SCAN hardly changes the host's gap.", "The host was relaxed with its symmetry kept. On a coarser k-mesh that both codes took, VASP's gap with the supercell's PAW files differs from our DFT code's in HSE06 by −0.018 eV (−0.3%), and in DD-RSH-CAM by −0.009 eV (−0.2%).", "DD-RSH-CAM's share of exact exchange comes from the electronic permittivity in r²SCAN, and wasn't made self-consistent. Fitted to the screening in the random-phase approximation on r²SCAN's bands, its inverse range is 1.68 Å⁻¹.", "The search can still miss a lower structure. In 91 settled defects of a random sample, twelve further random starting structures at each charge that they held lowered the least energy at some Fermi level by over 0.1 eV in 11, in r²SCAN's first supercell. The median of those falls was 0.4 eV (17% of the gap), and the largest 1.9 eV. Counting unstable charges too, 27 of 424 states fell by over 0.1 eV. This record's search had one more round than was tested there, and how often that still misses a structure wasn't measured.", "At a charge of −1, the search's last stage replaced its earlier state, for a gain of under 0.5 eV. That earlier state could still be the lower in a larger supercell or a hybrid.", "To scale any error here, 0.1 eV is 1.9% of this crystal's gap in HSE06. The tests and other runs of ours that the methods' notes cite mostly used earlier builds of the programs."], "on r²SCAN": ["Aligned by the mean electrostatic potential, HSE06's valence-band top lies 0.60 eV below r²SCAN's, and its conduction-band bottom 0.38 eV above r²SCAN's, whose gap is 4.33 eV with the supercell's settings. Unless it is said below, a deep level stays put while those edges move, so its depth changes by that edge's shift.", "With r²SCAN, VASP also relaxed the states that are stable or nearly so in a larger supercell, of 280 atoms whose images lie 12.8 Å apart, and corrected them likewise. That changed their energies by −0.14 eV at +1, −0.27 eV at 0 and −0.42 eV at −1. The results include those changes, while the structures and the relaxation that follows a capture are the first cell's. Any other charge takes the change of the nearest one that was repeated. Counting from the valence-band top, the first cell alone gave (+1/0) at 0.90 eV; (0/−1) at 4.19 eV. A still larger cell might move (+1/0), (0/−1) and the formation energy by up to as much again, either way.", "At a charge of −1, it has 3 C at 1.27 to 1.37 Å. At a charge of 0, with one unpaired electron and 63% of the atoms' spin on one C, it has 3 C at 1.27 to 1.38 Å. At a charge of +1, it has 3 C at 1.26 to 1.39 Å.", "From its element at 0 K, whatever else that would form, it costs 1.03 eV less.", "At a charge of −1 the defect can capture a hole from the valence-band top, which frees 4.04 eV. The atoms then move, by 0.3 amu^½ Å in mass-weighted distance, and give 0.05 eV to phonons, so the emission peaks at 3.99 eV. They relax too little within the cell for the phonons' energy to be told from noise, but by a classical estimate the band is 0.12 eV wide at half its height at 300 K. As it came, that energy is 156 meV, for a Huang–Rhys factor of 0.3, which is only for information. The two states' parabolas cross 85.0 eV up, which is the classical barrier to capture without light. Any error in HSE06's gap passes into these energies. With so little relaxation the barrier can't be told from noise either. In our tests of an earlier version of this method in GaN, emission peaks were 0.15 to 0.9 eV too low, or 4 to 26% of its gap.", "With the Fermi level at the valence-band top, the formation energy is 36.72 eV at a charge of −3. By these runs that charge is never stable, and in a larger cell the defect may not keep it.", "N₂ is taken as no richer than at 1000 K and 1 bar, and all else is at 0 K.", "HSE06 often makes so wide a gap too narrow, by a few tenths of an eV or, in the widest, by over 2 eV, so levels may lie further from one edge or both than is given, and one just inside the true gap may be missed. The edges' error also passes into the formation energies of charged states, and of those with a shallow or localised carrier.", "The chemical potentials rest on energies at 0 K in r²SCAN, by our DFT code, of the elements, the host and any competing phases, each relaxed within its symmetry and searched for lower magnetic states in small cells. Those phases were picked from lists of known and predicted crystals by earlier calculations and learned potentials' estimates, so one may have been missed. Unmeasured cells that seem to be only the host with a little of the guest weren't counted."], "on HSE06": ["Our DFT code then relaxed the perfect cell and four of the defect's structures in HSE06, on the same lattice. The perfect cell's atoms hardly moved. The valence-band top is the perfect cell's highest level, moved by HSE06's step from its k-point to the true top, and the gap of 5.3 eV is HSE06's by our DFT code.", "At each structure's end our DFT code searched for a lower electronic state, with the net spin free. The atoms were held in that search, so it can miss a state that is lower only once they have moved. For the states that count it found none more than 0.03 eV lower.", "With r²SCAN, VASP also relaxed the states that are stable or nearly so in a larger supercell, of 280 atoms whose images lie 12.8 Å apart, and corrected them likewise. That changed their energies by −0.14 eV at +1, −0.27 eV at 0 and −0.42 eV at −1. HSE06 wasn't run in that cell, and its energies at those charges are given the same changes. A still larger cell might move a level by up to as much again, either way. Any other charge takes the change of the nearest one that was repeated.", "As the Fermi level rises through the gap, the defect's charge goes from +1 to 0, then −1. (+1/0) lies 0.71 eV above the valence-band top and 4.59 eV below the conduction-band bottom. (0/−1) lies 3.95 eV above the valence-band top and 1.35 eV below the conduction-band bottom.", "Counting from the valence-band top, the study from r²SCAN's energies, in the same gap, has (+1/0) at 0.76 eV; (0/−1) at 4.04 eV.", "At a charge of −1, it has 3 C at 1.27 to 1.37 Å. At a charge of 0, with one unpaired electron and 49% of the atoms' spin on one C, it has 3 C at 1.27 to 1.38 Å. At a charge of +1, it has 3 C at 1.25 to 1.39 Å.", "The defect's own relaxation in HSE06 gained 0.01 eV at +1, 0.01 eV at 0, 0.00 eV at −1 and 0.05 eV at −3.", "At a charge of −1 the defect can capture a hole from the valence-band top, which frees 3.95 eV. The atoms then move, by 0.2 amu^½ Å in mass-weighted distance, and give 0.04 eV to phonons, so the emission peaks at 3.91 eV. They relax too little within the cell for the phonons' energy to be told from noise, but by a classical estimate the band is 0.11 eV wide at half its height at 300 K. As it came, that energy is 157 meV, for a Huang–Rhys factor of 0.3, which is only for information. The two states' parabolas cross 96.4 eV up, which is the classical barrier to capture without light. Any error in HSE06's gap passes into these energies. With so little relaxation the barrier can't be told from noise either. This hybrid's light, as it's calculated here, wasn't checked against measurement.", "HSE06 often makes so wide a gap too narrow, by a few tenths of an eV or, in the widest, by over 2 eV, so levels may lie further from one edge or both than is given, and one just inside the true gap may be missed."], "on DD-RSH-CAM": ["Our DFT code then relaxed the perfect cell and four of the defect's structures in DD-RSH-CAM, on the same lattice. The perfect cell's atoms hardly moved. The valence-band top is the perfect cell's highest level, moved by DD-RSH-CAM's step from its k-point to the true top, and the gap of 5.6 eV is DD-RSH-CAM's by our DFT code. DD-RSH-CAM's share of exact exchange falls from 100% at short range to 17% at long range, which is the inverse of the crystal's electronic permittivity, and is half way between at 0.3 Å.", "At each structure's end our DFT code searched for a lower electronic state, with the net spin free. The atoms were held in that search, so it can miss a state that is lower only once they have moved. For the states that count it found none more than 0.03 eV lower.", "With r²SCAN, VASP also relaxed the states that are stable or nearly so in a larger supercell, of 280 atoms whose images lie 12.8 Å apart, and corrected them likewise. That changed their energies by −0.14 eV at +1, −0.27 eV at 0 and −0.42 eV at −1. DD-RSH-CAM wasn't run in that cell, and its energies at those charges are given the same changes. A still larger cell might move a level by up to as much again, either way. Any other charge takes the change of the nearest one that was repeated.", "As the Fermi level rises through the gap, the defect's charge goes from +1 to 0, then −1. (+1/0) lies 0.90 eV above the valence-band top and 4.66 eV below the conduction-band bottom. (0/−1) lies 4.13 eV above the valence-band top and 1.43 eV below the conduction-band bottom.", "Counting from the valence-band top, the study from r²SCAN's energies, in HSE06's gap of 5.3 eV, has (+1/0) at 0.76 eV; (0/−1) at 4.04 eV. That puts (+1/0) 4.53 eV and (0/−1) 1.26 eV below HSE06's conduction-band bottom.", "At a charge of −1, it has 3 C at 1.27 to 1.37 Å. At a charge of 0, with one unpaired electron and 49% of the atoms' spin on one C, it has 3 C at 1.26 to 1.37 Å. At a charge of +1, it has 3 C at 1.25 to 1.39 Å.", "The defect's own relaxation in DD-RSH-CAM gained 0.01 eV at +1, 0.01 eV at 0, 0.00 eV at −1 and 0.05 eV at −3.", "At a charge of −1 the defect can capture a hole from the valence-band top, which frees 4.13 eV. The atoms then move, by 0.3 amu^½ Å in mass-weighted distance, and give 0.04 eV to phonons, so the emission peaks at 4.09 eV. They relax too little within the cell for the phonons' energy to be told from noise, but by a classical estimate the band is 0.11 eV wide at half its height at 300 K. As it came, that energy is 157 meV, for a Huang–Rhys factor of 0.3, which is only for information. The two states' parabolas cross 98.0 eV up, which is the classical barrier to capture without light. Any error in DD-RSH-CAM's gap passes into these energies. With so little relaxation the barrier can't be told from noise either. This hybrid's light, as it's calculated here, wasn't checked against measurement."]}, "run_times": ["HSE06 single point, with a search for lower states, in our DFT code, 2 runs (128 to 129 atoms): 159 to 267 s each on 8 vCPUs (AMD EPYC).", "HSE06 relaxation, with a search for lower states, in our DFT code, 6 runs (128 to 129 atoms): 83 to 995 s each on 8 vCPUs (AMD EPYC, Intel Xeon).", "HSE06 band edges of the host in our DFT code (2 atoms): 4 s on 16 vCPUs (AMD EPYC).", "DD-RSH-CAM single point, with a search for lower states, in our DFT code, 2 runs (128 to 129 atoms): 253 to 388 s each on 8 vCPUs (AMD EPYC).", "DD-RSH-CAM relaxation, with a search for lower states, in our DFT code, 6 runs (128 to 129 atoms): 114 to 592 s each on 8 vCPUs (AMD EPYC, Intel Xeon).", "DD-RSH-CAM band edges of the host in our DFT code (2 atoms): 5 s on 16 vCPUs (AMD EPYC).", "HSE06 single point of a reference in our DFT code (2 atoms): 8 s on 8 vCPUs (AMD EPYC).", "r²SCAN single point, with a search for lower states, in our DFT code, 4 runs (128 to 129 atoms): 54 to 107 s each on 8 vCPUs (AMD EPYC, Intel Xeon).", "r²SCAN single point of a reference in our DFT code (2 atoms): 3 s on 8 vCPUs (AMD EPYC).", "G₀W₀ of the host in our DFT code (2 atoms): 4 s on 32 vCPUs (AMD EPYC).", "G₀W₀ of a doped supercell in our DFT code, 2 runs (129 atoms): 60 s each on 16 vCPUs (AMD EPYC)."]}